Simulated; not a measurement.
{"formula": "Th(C2O4)2·2H2O", "space_group": "C2/c", "property": "surface energy and band edges", "of": {"face": "(0 1 1)", "termination": "4 O, with O at 0.13 Å beneath it as cut"}, "method": {"name": "r²SCAN+rVV10 on a slab, with HSE06 for the band edges that are marked so", "program": "dft", "known_error": "In our tests on ten faces, ionisation energies were on average 0.4 eV off in HSE06 and 0.8 in r²SCAN, and up to 1.1 and 1.7 too low (MgO), and seven faces' affinities 0.3 and 0.4 eV off on average, and up to 0.9 and 1.2; the surface energy is untested."}, "notes": ["The band edges are the crystal's own, and leave out the face's states in the gap.", "Layers, chains or molecules can stay where the learned potential left them, with forces under the limit, so the outer atoms' moves are unsure.", "The cut breaks 6.2 Th–O (2.45 to 2.61 Å) bonds per nm², besides 3.1 H···O (1.83 to 1.88 Å) hydrogen bonds, for the two new faces together.", "The slab is bare and stoichiometric. A learned potential (PET-OMat) chose its cut and starting positions, from which r²SCAN+rVV10 relaxed it, with its middle held. A reconstruction may have been missed.", "The values leave out spin–orbit coupling.", "The remaining notes are on the crystal's structure and ground state.", "The gap in r²SCAN+rVV10 is typically 20 to 30% too narrow, by our tests."], "caution": "Some of these results are doubtful; see the notes after them.", "structure": {"cell": {"a": 9.95, "b": 8.611, "c": 9.644, "beta": 90.98}, "sites": [["Th", "4e", 0, 0.2455, 0.25], ["H", "8f", 0.196, 0.2522, 0.6452], ["H", "8f", 0.2083, 0.1284, 0.768], ["C", "8f", 0.0509, 0.4536, 0.5436], ["C", "8f", 0.0685, 0.0317, 0.9769], ["O", "8f", 0.0839, 0.3223, 0.4988], ["O", "8f", 0.0933, 0.484, 0.1526], ["O", "8f", 0.1074, 0.0145, 0.3598], ["O", "8f", 0.1289, 0.1217, 0.0571], ["O", "8f", 0.2476, 0.2848, 0.278]], "relaxed_in": "r²SCAN+rVV10", "starting_structure": "a measured one from the Crystallography Open Database", "slab": {"atoms": 228, "thickness_A": 19.3, "surface_cell": {"a": 9.95, "b": 12.93, "gamma": 90.7}}}, "values": {"surface_energy_J_per_m2": 0.52, "ionisation_energy_eV": 7.63, "electron_affinity_eV": 3.79, "ionisation_energy_hse06_eV": 8.48, "electron_affinity_hse06_eV": 3.3, "gap_at_face_eV": 3.18, "filled_surface_states_above_valence_top_eV": 0.49, "empty_surface_states_below_conduction_bottom_eV": 0.17, "tensile_surface_stress_averaged_over_directions_N_per_m": 0.8, "outer_atoms_move_out_from_slab_middle_A": {"O": {"least": -0.56, "greatest": 0.01}}}, "ground_state": {"method": "r²SCAN+rVV10", "program": "dft", "energy_above_hull_meV_per_atom": 68, "magnetic_order": "none"}, "notes_on_the_results": {"notes": ["Relaxing forms new H–O bonds of 1.04 Å.", "It moves O atoms by up to 2.0 Å, so the values are of a face that has rearranged, and may no longer end as it was cut."]}, "run_times": {"this_property": ["The learned potential PET-OMat, first guess at the structure, which DFT may not use (38 atoms): 17 s on 4 vCPUs (AMD EPYC).", "The learned potential PET-OMat, screening and relaxations of candidate slabs, 4 runs: from 10 s (at most 128 atoms) to 18 min (at most 128 atoms, 10 faces) on 16 vCPUs (AMD EPYC), summing to 41 min.", "r²SCAN+rVV10 relaxation in a fixed cell, 4 runs (4 k-points, cell with vacuum): from 56 s (190 atoms, 5 steps) to 11 min (228 atoms, 23 steps) on 16 vCPUs, summing to 17 min.", "r²SCAN+rVV10 single point, 8 runs: from 8 s (38 atoms, 48 k-points) to 85 s (228 atoms, 6 k-points, cell with vacuum) on 16 vCPUs, summing to 5.6 min.", "r²SCAN+rVV10 single point with band energies, 3 runs: from 11 s (38 atoms, 30 k-points, bands at 1 k-point) to 3.9 min (228 atoms, 6 k-points, bands at 14 k-points, cell with vacuum) on 16 vCPUs (Intel Xeon), summing to 6.8 min.", "r²SCAN+rVV10 single point with band energies (38 atoms, 16 k-points, bands at 1 k-point): 20 s on 4 vCPUs (Intel Xeon).", "HSE06 single point with band energies (38 atoms, 16 k-points, bands at 3 k-points): 28 s on 16 vCPUs (AMD EPYC).", "HSE06 single point, 2 runs (cell with vacuum): 3.4 min (152 atoms, 2 k-points) and 3.6 min (114 atoms, 4 k-points) on 16 vCPUs (Intel Xeon).", "Together these used 21 vCPU-hours.", "These runs were for 2 cuts of its faces together."]}}